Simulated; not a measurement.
{"film": "amorphous In–Ga–Zn oxide (In:Ga:Zn = 4:2:3)", "defect": "one added F", "series": "Added F atoms in amorphous In–Ga–Zn oxide (In:Ga:Zn = 4:2:3), from site to site", "method": "Plane-wave PAW DFT in our DFT code, at the one k-point (¼, ¼, ¼) and at the film's own fixed lattice. r²SCAN found the structures, with the middle of a smooth cutoff at 330 eV in the searches and then at 540 eV. HSE06, DD-PBE0 and HISS are single points at those structures, at 510 eV. DD-PBE0 has 1/ε∞ = 0.267 of exact exchange, by the film's calculated ε∞, and HISS is a double range-separated hybrid. An even number of electrons was relaxed without spin, and then tested for a lower magnetic state in r²SCAN, but not in the hybrids. \"HSE06, relaxed\" is no single point, but has each structure converged again in HSE06. At each charge DFT relaxed starting structures about the site. Where a first round of those gave a form of the wanted sort, with an even number of electrons, a learned potential proposed more. The lowest form of that sort was taken, which needn't be the lowest in the cell. Where hops were searched, it then settled, step by step, into any lower minimum that it reaches with its charge kept, either over less than 0.2 eV or, if that minimum is no hop away, by a way no higher than its lowest hop. The film wasn't annealed about it. Only the ion F⁻ was searched, between the film's atoms or in the place of an O that it pushes out. The first starts lay within about 3.5 Å of the chosen O, and were followed wherever they relaxed to. A formation energy has the Fermi level at the same method's conduction edge, counts F from ½F₂ at rest, and has Kumagai and Oba's correction for a charge's images. The edges are from a 2×2×2 mesh through Γ. Electrons that spread over more than a quarter of the atoms are the band's, and give no value. Atoms' charges and spins, lengths and harmonic wavenumbers are r²SCAN's, the last with all but the defect's own atoms held. A free energy adds the ideal gases, those atoms' modes and an O₂'s spin states, less the chosen O's three modes for each O of the film that those atoms include or replace, and no other change in the film's vibrations or edges. To see whether the glass itself had relaxed, each of r²SCAN's forms was undone and relaxed, which can miss a gain. A form one hop away wasn't, and may include one. It's the end of a hop that was recorded, and others may end lower. In, Ga and Zn count as bonded to O, F or N within 2.65, 2.35 and 2.5 Å, and to Cl within 0.35 more. Two anions are bonded within 2.1 Å, or 2.3 with Cl. A metal's count of O leaves out an added O₂. Its bond to O is broken or made if it passes that length by 0.15 Å on both sides. Coordinates are in Å from the middle of the defect's anions, or from the O that has most of a lone hole, as are a form's distances to the chosen site and to other forms. The film's change leaves out any atom that is added or taken out, with its bonds.", "film's_making": "The film is modelled by 6 cubic, periodic and stoichiometric cells of 168 atoms, with no surface and no hydrogen of their own. A learned potential cooled each from a melt, at 10 K/ps from 1,900 to 700 K, at no pressure. 2 more of this film's cells were dropped for beginning to crystallise. r²SCAN relaxed the cells to zero pressure, though a cube keeps a shear stress of about 1 GPa, and aged them: it put a vacancy (neutral, and +2) or a proton at each O, or a hydride beside each metal atom, relaxed, undid that and relaxed again, and kept any form that was over 0.04 eV lower with no O–O or metal–metal bond. A wider search can still find lower ones. A sputtered or ALD film isn't made so, and its structure may differ.", "known_errors": "At 30 sites of ten such defects in three compositions, r²SCAN's search was repeated with up to twice the starts and other random shakes. Of their 55 forms, 51 kept their energy within 0.05 eV. The other four differed by 0.3 to 0.5 eV (20 to 35% of r²SCAN's mean gap), two each way, so a search can miss a lower form. In cells four times as large, relaxed again in r²SCAN at the lower cutoff and with no new search, 55 formation energies moved by 0.13 eV, and 39 levels by 0.12 (root mean squares; both about 9% of that gap). Those of charged added O, of two holes and of two trapped electrons moved by up to 0.5. At the same structures, 16 r²SCAN levels differed in VASP by 0.04 eV, and 47 formation energies by 0.08 (root mean squares; 3 and 6% of that gap).", "lab_check": "No energy or level of this defect in an amorphous film was compared with a measurement, so those and their trends with composition are unchecked. In crystals, the enthalpies of making ZnF₂ and GaF₃ from their metals' oxides and F₂, with O₂ given off, were compared with measured ones, at 298 K and with r²SCAN's harmonic modes. HSE06's were 2.5% off (0.05 eV for each F; a root mean square), within our bar of 0.2 eV, r²SCAN's and DD-PBE0's 3%, and HISS's 6%. HSE06's gap of amorphous InGaZnO₄ is 21% under measured ones, and DD-PBE0's and HISS's are 8 to 9% over.", "cell": {"atoms": "In32 Ga16 Zn24 O96", "side_Å": 13.03, "film's_density_g/cm³": 6.04}, "site": "cell 6, site 152, an O that was chosen at random, apart from its cell's others", "cell's_gap_eV": {"r²SCAN": 1.01, "HSE06": 2.14, "DD-PBE0": 3.0, "HISS": 3.04, "HSE06, relaxed": 2.21}, "calculated_static_permittivity_in_the_correction": 13.1, "charges": [{"charge": "−1", "starting_structures": "45", "it_is": "a fluoride ion", "its_anions": [{"atom": "F", "its_metals_(and_how_many_O_each_has)": "Zn at 2.14 Å (4 O), In at 2.26 Å (4 O), In at 2.30 Å (5 O)", "Bader_charge_e": -0.8}], "from_the_chosen_site_Å": 4.13, "film's_change": {"furthest_move": "O by 0.41 Å"}, "atoms_within_3.5_Å_xyz": "F 0.00 0.00 0.00; Zn 1.03 -1.85 0.31; In 1.35 1.23 1.33; In 0.84 0.70 -2.02; O 1.25 -1.38 -1.88; O 1.41 2.18 -0.53; O 1.92 -0.69 1.79; O -0.87 2.11 -1.96; O -3.03 -0.21 -0.26; O -0.19 1.79 2.56; O -0.28 -3.14 -0.33; Zn -2.54 1.40 -1.35; O -0.60 -0.89 3.20", "its_own_atoms'_wavenumbers_cm⁻¹": [295, 266, 258], "formation_energy_eV": {"r²SCAN": -3.43, "HSE06": -3.38, "DD-PBE0": -3.79, "HISS": -4.04, "HSE06, relaxed": -3.42}, "of_which_the_images'_correction_in_r²SCAN_eV": 0.11, "to_add_for_a_free_energy_eV": {"against": "1 bar of F₂", "100 °C": 0.32, "250 °C": 0.45}}], "note_on_the_runs": "A run of rough relaxations has up to four, with the time of all and the steps of the longest.", "run_times": ["rough r²SCAN relaxations of a search, in our DFT code, 13 runs (168 to 169 atoms): 88 to 2,961 s each on 4 vCPUs (AMD EPYC, Intel Xeon).", "relaxations with a learned potential, and not DFT (169 atoms): 6 s on one shared H100.", "r²SCAN relaxation and single point, in our DFT code, 2 runs (168 to 169 atoms): 218 to 563 s each on 8 vCPUs (AMD EPYC, Intel Xeon).", "single points in HSE06, DD-PBE0, HISS, with the search for lower states, in our DFT code (169 atoms): 48 s on one H100.", "HSE06 relaxation and single point, in our DFT code, 2 runs (168 to 169 atoms): 25 to 26 s each on one H100.", "r²SCAN force constants by finite differences, in our DFT code, 2 runs (168 to 169 atoms): 161 to 266 s each on 8 vCPUs (AMD EPYC).", "the molecule F₂ in each method, with its modes, in our DFT code (2 atoms): 270 s on 8 vCPUs (AMD EPYC).", "rough r²SCAN relaxations of a search, in our DFT code (168 atoms): 51 s on 8 vCPUs (AMD EPYC).", "single points in HSE06, DD-PBE0, HISS, with the search for lower states, in our DFT code (168 atoms): 53 s on one H200.", "single points in r²SCAN, HSE06, DD-PBE0, HISS, with the search for lower states, in our DFT code (168 atoms): 136 s on one H200.", "single points in HSE06, with the search for lower states, in our DFT code (168 atoms): 36 s on one H200."]}